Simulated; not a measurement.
{"material": "amorphous Si₈₇Ca₁₃ oxide", "nominal_atomic_percent": {"Ca": 4.53, "O": 65.16, "Si": 30.31}, "how_its_cells_were_made": "The learned potential PET-MAD-S 1.6 cooled 6 melts of about 100 atoms (starting temperature 4000 to 4400 K) at 88 to 98 K/ps, with its pressure corrected to DFT's, to 45% of their starting temperature, and then to 300 K in a few ps. VASP, in r²SCAN+rVV10 without spin, then relaxed each glass's atoms and volume at 0 K. Springs kept the hot anions from pairing. So fast a quench leaves more disorder than a real glass has, and the composition may really crystallise or unmix.", "cell": "Number 4 of 6. One cell's values scatter about the glass's.", "atoms_in_the_cell": {"Ca": 4, "O": 64, "Si": 30}, "structure": {"method": "A learned potential's quench, last relaxed in r²SCAN+rVV10 by our DFT code.", "cubic_cell_side_angstrom": 11.594, "positions_angstrom": {"Ca": [[5.89, 6.01, 4.02], [2.92, 0.33, 0.64], [1.78, 8.82, 10.19], [4.13, 3.02, 3.2]], "O": [[11.53, 8.1, 0.6], [5.75, 4.49, 2.36], [5.29, 0.24, 11.06], [8.17, 8.45, 8.86], [2.18, 6.01, 9.09], [4.4, 11.2, 4.9], [9.75, 8.44, 4.26], [4.57, 2.23, 9.35], [10.46, 5.99, 4.71], [10.17, 5.92, 11.49], [8.15, 10.66, 10.44], [4.63, 5.62, 8.1], [0.05, 0.48, 9.48], [6.68, 4.32, 9.14], [3.51, 10.01, 10.82], [11.44, 9.85, 2.61], [7.83, 6.57, 4.59], [7.09, 6.39, 7.61], [4.52, 4.95, 0.01], [1.52, 10.12, 8.53], [2.74, 3.73, 8.0], [11.52, 4.65, 9.65], [1.92, 0.29, 4.86], [6.35, 0.18, 3.12], [0.37, 0.41, 6.94], [9.04, 0.82, 6.04], [6.14, 4.08, 6.59], [9.38, 6.13, 8.97], [1.14, 1.41, 0.16], [7.92, 0.29, 1.17], [1.43, 5.35, 4.24], [4.28, 2.09, 6.85], [11.59, 10.09, 5.19], [9.03, 3.85, 10.24], [3.51, 8.05, 1.6], [5.94, 9.8, 9.47], [0.64, 7.8, 3.94], [5.69, 9.39, 0.49], [8.95, 11.08, 3.63], [3.42, 0.72, 2.75], [2.77, 9.77, 3.5], [5.8, 1.95, 4.89], [5.25, 8.58, 3.11], [4.22, 2.38, 0.29], [7.94, 10.88, 7.95], [6.77, 2.41, 10.84], [9.31, 7.41, 6.66], [11.06, 1.0, 4.49], [2.76, 3.93, 1.8], [5.94, 6.85, 1.24], [11.43, 5.97, 2.22], [6.89, 1.66, 7.3], [2.39, 1.09, 8.45], [6.79, 11.19, 5.68], [2.32, 3.88, 10.7], [10.1, 0.67, 11.49], [9.57, 9.85, 0.79], [2.57, 6.0, 6.51], [0.46, 10.5, 0.04], [1.19, 6.12, 11.44], [7.15, 4.89, 0.08], [4.03, 4.73, 4.7], [3.38, 7.2, 4.27], [8.54, 1.79, 3.5]], "Si": [[1.39, 5.09, 10.2], [0.07, 0.51, 11.08], [9.25, 7.07, 5.04], [5.08, 10.22, 10.79], [7.7, 0.34, 6.79], [7.43, 3.85, 10.48], [0.17, 6.24, 3.79], [6.15, 5.12, 7.87], [7.55, 9.91, 9.17], [3.58, 8.41, 3.23], [8.93, 11.19, 0.14], [3.36, 3.84, 0.37], [5.17, 8.24, 1.48], [7.91, 0.43, 2.76], [3.06, 5.32, 7.88], [5.78, 2.5, 6.45], [11.21, 9.06, 4.02], [5.26, 1.83, 10.74], [3.42, 2.27, 8.2], [5.81, 0.3, 4.64], [1.12, 0.03, 8.34], [11.13, 9.59, 1.06], [2.85, 5.75, 4.92], [11.45, 6.48, 0.71], [9.47, 0.82, 4.48], [3.1, 11.32, 3.94], [8.5, 7.1, 8.01], [10.01, 5.13, 10.07], [0.44, 0.04, 5.4], [5.82, 5.23, 0.96]]}}, "density": {"method": "The volume that VASP's r²SCAN+rVV10 gave after the learned potential's quench.", "known_error": "It was 4% from the measured density (root mean square) in 45 oxide glasses and dense films.", "g_per_cm3": 2.16}, "thermal_conductivity": {"method": "Calculated by the harmonic theory of Allen and Feldman, in r²SCAN+rVV10 without spin, by our plane-wave PAW DFT code. That relaxed the cell's atoms again at its volume, to 0.003 eV/Å, and found its force constants by perturbation theory, at 500 eV and Γ. They were interpolated to 4×4×4 wavevectors, with the long-ranged forces of the Born charges. A mode's diffusivity sums its couplings to the others by the heat flux, and we gave that sum's delta function a Gaussian's standard deviation of 1.5 meV, which is four spacings of the lower half of the modes. The modes have Bose–Einstein statistics, and the structure is frozen at every temperature. Anharmonicity, the long free paths of sound waves, any electrons' heat and a film's interfaces are left out.", "known_error": "It usually reads low, and it failed its check on films. For about 55 bulk oxide glasses at room temperature, it gave a median 0.8 of the measured value, and 0.65 to 1.1 for eight in ten. About a quarter of those were measured as diffusivities, which we multiplied by our own heat capacities. For 19 oxide and nitride films the median was 0.8 too, but that range was 0.5 to 1.6, and it predicted the changes between one laboratory's films no better than assuming none. In–Zn and In–Ga–Zn oxides read 0.45 to 0.75, and no oxide of Hf or Zr could be checked. Other temperatures are nearly unchecked, and the cold values can be much lower still, as Si₃N₄'s was at 100 K.", "at_300_k_w_per_m_k": 0.816, "along_x_y_and_z_at_300_k_w_per_m_k": [0.8, 0.65, 0.999], "by_temperature_w_per_m_k": {"100 K": 0.437, "150 K": 0.587, "200 K": 0.689, "250 K": 0.762, "300 K": 0.816, "400 K": 0.891, "500 K": 0.939, "600 K": 0.97}}, "dielectric_response": {"method": "Perturbation theory in r²SCAN+rVV10 by our DFT code, on a shifted 2×2×2 mesh, with the ions' part from the harmonic modes at Γ. One soft mode can dominate that part in a cell.", "known_error": "These weren't themselves checked against measurements. In 356 oxide cells both constants were a median 2% above those of a method in VASP, whose static constant erred by about 25% against measured oxides. That one was 1.6 to 1.8 times too high for five of nine films with much La or Zr, and only 0.4 to 0.6 of the four highest measured constants, those of Nb₂O₅, SrTa₂O₆, LaLuO₃ and a bismuth borate.", "electronic_dielectric_constant": 2.14, "static_dielectric_constant": 4.35, "mean_born_charges_e": {"Ca": 2.23, "O": -1.6, "Si": 3.12}}, "run_times": ["r²SCAN+rVV10 relaxation, perturbation theory with a field and Allen–Feldman sums in our DFT code (98 atoms): 383 s on 16 vCPUs (AMD EPYC)."]}